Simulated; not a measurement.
{"series": "Core levels after a step on hydroxylated wurtzite ZnO(0001), with 5.6 bridging OH per nm²: first GaL₃ binds at O–H and loses L as HL; and in this step H₂O replaces the grafted group's L with OH, releasing HL", "what_changes": "the ligand L", "about": "These values are gathered from the members' own records, and the series may have further members that aren't given here. A pair of members is compared in the methods that have both. The methods disagree on it if two put it in opposite orders, each by more than any stated margin, and it's otherwise too close to tell if one is within that margin. Signs are counted likewise. A percentage is null where the mean size is within the margin. Agreement between methods doesn't show that they're right.", "quantities": [{"quantity": "Ga 2p3/2 binding energy from the clean face's vacuum level, in eV", "methods_and_checks": ["Plane-wave PAW DFT in VASP 6.6.1, as the difference of total energies with and without a core hole, corrected on a surface for the hole's periodic images. Each functional takes the same structure, which r²SCAN+rVV10 in our DFT code relaxed, mostly from a learned potential's proposal. Each element's binding energies are tied to one measured line, so the functionals' agreement on their size shows little, and it's their changes between members that test them. The runs have a frozen core, and on our test molecules r²SCAN's 2p shifts of Al, Si, P and S were on average 6 to 7% larger than all-electron PySCF's, by up to 0.6 eV, and some metals' were off by as large a share or more. A small shift whose initial- and final-state parts nearly cancel can be off by a larger one. A member with unlike atoms of an element gives the sort that its note names. Unless the quantity names an element, that atom can be of another element from one member to the next, as the one that binds comes first. Outside metals each face has its own zero, its vacuum level, so a change of binding energy between faces includes that of their potentials, and spectra wouldn't show it as it stands. Members can differ in their site and coverage, and their own records have the known errors."], "members": [{"member": "Et", "note": "2p3/2 of Ga in C2H6GaO, bonded to O and C, and to 2 O of the surface; its own record has a doubt; its sort is unchecked against measurements", "r²SCAN": 1120.18, "HSE06": 1120.22, "PBEsol": 1120.08}, {"member": "Me", "note": "2p3/2 of Ga in CH4GaO, bonded to O and C, and to 2 O of the surface; its own record has a doubt; its sort is unchecked against measurements", "r²SCAN": 1120.28, "HSE06": 1120.32, "PBEsol": 1120.17}, {"member": "NMe₂", "note": "2p3/2 of Ga in C2H7GaNO, bonded to O and N, and to 2 O of the surface; its own record has a doubt; its sort is unchecked against measurements", "r²SCAN": 1119.87, "HSE06": 1119.91, "PBEsol": 1119.77}], "agreement": {"margin": 0.1, "all methods": {"on_each_member's_sign": {"agree": 3, "disagree": 0}, "on_each_pair's_order": {"agree": 2, "disagree": 0, "too_close_to_tell": 1}}, "HSE06 against r²SCAN": {"on_each_member's_sign": {"agree": 3, "disagree": 0}, "on_each_pair's_order": {"agree": 2, "disagree": 0, "too_close_to_tell": 1}, "mean_difference": 0.04, "mean_absolute_difference_as_percent_of_the_mean_size": 0.0, "mean_absolute_difference_in_changes_between_members_as_percent_of_their_mean_size": 0.0}, "PBEsol against r²SCAN": {"on_each_member's_sign": {"agree": 3, "disagree": 0}, "on_each_pair's_order": {"agree": 2, "disagree": 0, "too_close_to_tell": 1}, "mean_difference": -0.103, "mean_absolute_difference_as_percent_of_the_mean_size": 0.0, "mean_absolute_difference_in_changes_between_members_as_percent_of_their_mean_size": 2.4}}}, {"quantity": "O 1s binding energy from the clean face's vacuum level, in eV", "methods_and_checks": ["Plane-wave PAW DFT in VASP 6.6.1, as the difference of total energies with and without a core hole, corrected on a surface for the hole's periodic images. Each functional takes the same structure, which r²SCAN+rVV10 in our DFT code relaxed, mostly from a learned potential's proposal. Each element's binding energies are tied to one measured line, so the functionals' agreement on their size shows little, and it's their changes between members that test them. The runs have a frozen core, and on our test molecules r²SCAN's 2p shifts of Al, Si, P and S were on average 6 to 7% larger than all-electron PySCF's, by up to 0.6 eV, and some metals' were off by as large a share or more. A small shift whose initial- and final-state parts nearly cancel can be off by a larger one. A member with unlike atoms of an element gives the sort that its note names. Unless the quantity names an element, that atom can be of another element from one member to the next, as the one that binds comes first. Outside metals each face has its own zero, its vacuum level, so a change of binding energy between faces includes that of their potentials, and spectra wouldn't show it as it stands. Members can differ in their site and coverage, and their own records have the known errors."], "members": [{"member": "Et", "note": "1s of O in C2H6GaO, bonded to H and Ga, and to Zn of the surface; its own record has a doubt; its sort is unchecked against measurements", "r²SCAN": 534.99, "HSE06": 534.94, "PBEsol": 535.0}, {"member": "Me", "note": "1s of O in CH4GaO, bonded to H and Ga, and to Zn of the surface; its own record has a doubt; its sort is unchecked against measurements", "r²SCAN": 535.05, "HSE06": 535.01, "PBEsol": 535.05}, {"member": "NMe₂", "note": "1s of O in C2H7GaNO, bonded to H and Ga; its own record has a doubt; its sort is unchecked against measurements", "r²SCAN": 534.37, "HSE06": 534.32, "PBEsol": 534.45}], "agreement": {"margin": 0.1, "all methods": {"on_each_member's_sign": {"agree": 3, "disagree": 0}, "on_each_pair's_order": {"agree": 2, "disagree": 0, "too_close_to_tell": 1}}, "HSE06 against r²SCAN": {"on_each_member's_sign": {"agree": 3, "disagree": 0}, "on_each_pair's_order": {"agree": 2, "disagree": 0, "too_close_to_tell": 1}, "mean_difference": -0.0467, "mean_absolute_difference_as_percent_of_the_mean_size": 0.0, "mean_absolute_difference_in_changes_between_members_as_percent_of_their_mean_size": 1.5}, "PBEsol against r²SCAN": {"on_each_member's_sign": {"agree": 3, "disagree": 0}, "on_each_pair's_order": {"agree": 2, "disagree": 0, "too_close_to_tell": 1}, "mean_difference": 0.03, "mean_absolute_difference_as_percent_of_the_mean_size": 0.0, "mean_absolute_difference_in_changes_between_members_as_percent_of_their_mean_size": 11.8}}}, {"quantity": "C 1s binding energy from the clean face's vacuum level, in eV", "methods_and_checks": ["Plane-wave PAW DFT in VASP 6.6.1, as the difference of total energies with and without a core hole, corrected on a surface for the hole's periodic images. Each functional takes the same structure, which r²SCAN+rVV10 in our DFT code relaxed, mostly from a learned potential's proposal. Each element's binding energies are tied to one measured line, so the functionals' agreement on their size shows little, and it's their changes between members that test them. The runs have a frozen core, and on our test molecules r²SCAN's 2p shifts of Al, Si, P and S were on average 6 to 7% larger than all-electron PySCF's, by up to 0.6 eV, and some metals' were off by as large a share or more. A small shift whose initial- and final-state parts nearly cancel can be off by a larger one. A member with unlike atoms of an element gives the sort that its note names. Unless the quantity names an element, that atom can be of another element from one member to the next, as the one that binds comes first. Outside metals each face has its own zero, its vacuum level, so a change of binding energy between faces includes that of their potentials, and spectra wouldn't show it as it stands. Members can differ in their site and coverage, and their own records have the known errors."], "members": [{"member": "Et", "note": "1s of C in C2H6GaO, bonded to 2 H, C and Ga; its own record has a doubt; its sort is unchecked against measurements", "r²SCAN": 287.56, "HSE06": 287.6, "PBEsol": 287.69}, {"member": "Me", "note": "1s of C in CH4GaO, bonded to 3 H and Ga; its own record has a doubt; its sort is unchecked against measurements", "r²SCAN": 287.53, "HSE06": 287.57, "PBEsol": 287.62}, {"member": "NMe₂", "note": "1s of C in C2H7GaNO, bonded to 3 H and N; its own record has a doubt; its sort is unchecked against measurements", "r²SCAN": 288.83, "HSE06": 288.87, "PBEsol": 288.77}], "agreement": {"margin": 0.1, "all methods": {"on_each_member's_sign": {"agree": 3, "disagree": 0}, "on_each_pair's_order": {"agree": 2, "disagree": 0, "too_close_to_tell": 1}}, "HSE06 against r²SCAN": {"on_each_member's_sign": {"agree": 3, "disagree": 0}, "on_each_pair's_order": {"agree": 2, "disagree": 0, "too_close_to_tell": 1}, "mean_difference": 0.04, "mean_absolute_difference_as_percent_of_the_mean_size": 0.0, "mean_absolute_difference_in_changes_between_members_as_percent_of_their_mean_size": 0.0}, "PBEsol against r²SCAN": {"on_each_member's_sign": {"agree": 3, "disagree": 0}, "on_each_pair's_order": {"agree": 2, "disagree": 0, "too_close_to_tell": 1}, "mean_difference": 0.0533, "mean_absolute_difference_as_percent_of_the_mean_size": 0.0, "mean_absolute_difference_in_changes_between_members_as_percent_of_their_mean_size": 14.6}}}, {"quantity": "shift from the substrate's own line, of a surface atom that the species has changed, in eV", "methods_and_checks": ["Plane-wave PAW DFT in VASP 6.6.1, as the difference of total energies with and without a core hole, corrected on a surface for the hole's periodic images. Each functional takes the same structure, which r²SCAN+rVV10 in our DFT code relaxed, mostly from a learned potential's proposal. Each element's binding energies are tied to one measured line, so the functionals' agreement on their size shows little, and it's their changes between members that test them. The runs have a frozen core, and on our test molecules r²SCAN's 2p shifts of Al, Si, P and S were on average 6 to 7% larger than all-electron PySCF's, by up to 0.6 eV, and some metals' were off by as large a share or more. A small shift whose initial- and final-state parts nearly cancel can be off by a larger one. A member with unlike atoms of an element gives the sort that its note names. Unless the quantity names an element, that atom can be of another element from one member to the next, as the one that binds comes first. Outside metals each face has its own zero, its vacuum level, so a change of binding energy between faces includes that of their potentials, and spectra wouldn't show it as it stands. Members can differ in their site and coverage, and their own records have the known errors."], "members": [{"member": "Et", "note": "1s of surface O bonded to 2 Zn, and to Ga of the species; its own record has a doubt; its sort is unchecked against measurements. Its polar slab has a field that, by a PBEsol test of one ending, lowers the top's lines against the substrate's own by roughly 0.2 eV, which can be most of a shift.", "r²SCAN": -0.72, "HSE06": -0.66, "PBEsol": -0.74}, {"member": "Me", "note": "1s of surface O bonded to 2 Zn, and to Ga of the species; its own record has a doubt; its sort is unchecked against measurements. Its polar slab has a field that, by a PBEsol test of one ending, lowers the top's lines against the substrate's own by roughly 0.2 eV, which can be most of a shift.", "r²SCAN": -0.72, "HSE06": -0.66, "PBEsol": -0.73}, {"member": "NMe₂", "note": "1s of surface O bonded to Zn, and to Ga of the species; its own record has a doubt; its sort is unchecked against measurements. Its polar slab has a field that, by a PBEsol test of one ending, lowers the top's lines against the substrate's own by roughly 0.2 eV, which can be most of a shift.", "r²SCAN": -1.14, "HSE06": -1.11, "PBEsol": -1.16}], "agreement": {"margin": 0.1, "all methods": {"on_each_member's_sign": {"agree": 3, "disagree": 0}, "on_each_pair's_order": {"agree": 2, "disagree": 0, "too_close_to_tell": 1}}, "HSE06 against r²SCAN": {"on_each_member's_sign": {"agree": 3, "disagree": 0}, "on_each_pair's_order": {"agree": 2, "disagree": 0, "too_close_to_tell": 1}, "mean_difference": 0.05, "mean_absolute_difference_as_percent_of_the_mean_size": 5.8, "mean_absolute_difference_in_changes_between_members_as_percent_of_their_mean_size": 7.1}, "PBEsol against r²SCAN": {"on_each_member's_sign": {"agree": 3, "disagree": 0}, "on_each_pair's_order": {"agree": 2, "disagree": 0, "too_close_to_tell": 1}, "mean_difference": -0.0167, "mean_absolute_difference_as_percent_of_the_mean_size": 1.9, "mean_absolute_difference_in_changes_between_members_as_percent_of_their_mean_size": 2.4}}}]}